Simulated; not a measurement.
{"series": "Single H atoms in oxygen vacancies in amorphous In–Mg–Zn oxide (In:Mg:Zn = 3:1:2)", "what_changes": "the site, named by the metals about the O that was taken out", "about": "These values are gathered from the members' own records, and the series may have further members that aren't given here. A pair of members is compared in the methods that have both. The methods disagree on it if two put it in opposite orders, each by more than any stated margin, and it's otherwise too close to tell if one is within that margin. Signs are counted likewise. A percentage is null where the mean size is within the margin. Agreement between methods doesn't show that they're right.", "quantities": [{"quantity": "the level (+1/−1) from the conduction edge, in eV"}, {"quantity": "the level (+1/−1) from the conduction edge once each charge has made the most downhill of its lowest few hops, if any, in eV"}, {"quantity": "the formation energy at charge +1, in eV", "methods_and_checks": ["Plane-wave PAW DFT, in periodic amorphous cells of 52 to 72 metal atoms that a learned potential quenched and r²SCAN relaxed. r²SCAN found the structures, and the hybrids are single points there. DD-PBE0 has 1/ε∞ of exact exchange, and HISS is a double range-separated hybrid. \"HSE06, relaxed\" is no single point, but has each structure converged again in HSE06. At each charge DFT relaxed starting structures about the site, and for a full shell that stayed there a learned potential proposed more. The lowest form at the site was taken, which needn't be the lowest in the cell. Where hops were searched, it then settled, step by step, into any lower minimum that it reaches with its electrons kept, either over less than 0.2 eV or, if that minimum is no hop away, by a way no higher than its lowest hop. Values are for the settled form unless they say otherwise. Only forms with the H on metal were searched, and a hydroxyl beside trapped electrons may lie lower, as one did by 1.1 eV in r²SCAN in a cell of amorphous SnO₂. Further electrons count as the defect's if a metal within 4.2 Å of the H has a good share of them, so their trap may be a new bond beside it. Some starts at −1 moved metals, an O or the H by 1 to 3 Å to make room for one, and how fast such a form arises is unknown. The learned potential followed up only the first round of those starts, and only where that gave a new or lower form. A formation energy has the Fermi level at the conduction edge, counts O from ½O₂ and H from ½H₂ at rest, and has Kumagai and Oba's correction for a charge's images. A level (q/q′) is the Fermi level at which those charges tie. Levels are counted from the same method's conduction edge in the perfect cell, with its atoms at rest, so a negative one is in the gap and a positive one in the band. A site that has no such form, as one that traps nothing, has no value. A random sample of defects was repeated, across some tens of amorphous oxides of In or Sn with various other cations. From each method's conduction edge, 136 levels lay on average 0.53 eV higher in r²SCAN than in the RPA with G₀W₀'s edge, and 0.38 higher in HSE06 (20 and 14% of G₀W₀'s gap). DD-PBE0's and HISS's differed from the RPA's by 2 and 4% of it (root mean squares), though their gaps are 19 and 23% wider. None of those was a one-electron level, or that of a hydroxyl's own search. Shallow forms may ionise in a larger cell. Nothing that this method gives for defects in this film has been checked against measurements. Against six measured amorphous oxides with Sn or Mg, HSE06's gaps were on average 31% too narrow, and HISS's and DD-PBE0's 12 and 15% off (root mean squares). What follows is of the same method in oxides of In, Ga and Zn alone. We found no measured thermodynamic level or formation energy of this defect in an amorphous film, so those and their trends with composition are unchecked. In crystalline ZnO, r²SCAN makes H on an O site a shallow donor, as is observed. Five of hydrogen's harmonic wavenumbers in crystalline ZnO and In₂O₃ were 5.3% from measured ones in r²SCAN (root mean square, with the stretches' anharmonicity taken out), which just misses our bar of 5%. This defect's two were 8% low and 5% high. HSE06's gap of amorphous InGaZnO₄ is 21% under measured ones, and DD-PBE0's and HISS's are 8 to 9% over."], "members": [{"member": "cell 1, site 90 (In2MgZn)", "r²SCAN": 2.9, "HSE06": 2.73, "DD-PBE0": 3.07, "HISS": 3.1, "HSE06, relaxed": 2.79}, {"member": "cell 2, site 157 (In3Mg)", "r²SCAN": 2.38, "HSE06": 2.23, "DD-PBE0": 2.59, "HISS": 2.68, "HSE06, relaxed": 2.25}, {"member": "cell 3, site 73 (In3Zn)", "r²SCAN": 3.34, "HSE06": 3.27, "DD-PBE0": 3.64, "HISS": 3.86, "HSE06, relaxed": 3.3}, {"member": "cell 4, site 116 (In2Mg)", "note": "Its defect led to a lower form of the cell.", "r²SCAN": 2.41, "HSE06": 2.39, "DD-PBE0": 2.74, "HISS": 2.88, "HSE06, relaxed": 2.43}, {"member": "cell 5, site 115 (In2Zn2)", "r²SCAN": 3.62, "HSE06": 3.78, "DD-PBE0": 4.17, "HISS": 4.55, "HSE06, relaxed": 3.77}, {"member": "cell 6, site 144 (InMg2Zn)", "r²SCAN": 2.73, "HSE06": 2.56, "DD-PBE0": 2.91, "HISS": 2.89, "HSE06, relaxed": 2.58}], "agreement": {"margin": 0.05, "all methods": {"on_each_member's_sign": {"agree": 6, "disagree": 0}, "on_each_pair's_order": {"agree": 13, "disagree": 0, "too_close_to_tell": 2}}, "HSE06 against r²SCAN": {"on_each_member's_sign": {"agree": 6, "disagree": 0}, "on_each_pair's_order": {"agree": 14, "disagree": 0, "too_close_to_tell": 1}, "mean_difference": -0.07, "mean_absolute_difference_as_percent_of_the_mean_size": 4.3, "mean_absolute_difference_in_changes_between_members_as_percent_of_their_mean_size": 23.8}, "DD-PBE0 against r²SCAN": {"on_each_member's_sign": {"agree": 6, "disagree": 0}, "on_each_pair's_order": {"agree": 14, "disagree": 0, "too_close_to_tell": 1}, "mean_difference": 0.29, "mean_absolute_difference_as_percent_of_the_mean_size": 10.0, "mean_absolute_difference_in_changes_between_members_as_percent_of_their_mean_size": 26.6}, "HISS against r²SCAN": {"on_each_member's_sign": {"agree": 6, "disagree": 0}, "on_each_pair's_order": {"agree": 13, "disagree": 0, "too_close_to_tell": 2}, "mean_difference": 0.43, "mean_absolute_difference_as_percent_of_the_mean_size": 14.8, "mean_absolute_difference_in_changes_between_members_as_percent_of_their_mean_size": 54.4}, "HSE06, relaxed against r²SCAN": {"on_each_member's_sign": {"agree": 6, "disagree": 0}, "on_each_pair's_order": {"agree": 14, "disagree": 0, "too_close_to_tell": 1}, "mean_difference": -0.0433, "mean_absolute_difference_as_percent_of_the_mean_size": 3.5, "mean_absolute_difference_in_changes_between_members_as_percent_of_their_mean_size": 22.1}}}, {"quantity": "the formation energy at charge −1, in eV", "methods_and_checks": ["Plane-wave PAW DFT, in periodic amorphous cells of 52 to 72 metal atoms that a learned potential quenched and r²SCAN relaxed. r²SCAN found the structures, and the hybrids are single points there. DD-PBE0 has 1/ε∞ of exact exchange, and HISS is a double range-separated hybrid. \"HSE06, relaxed\" is no single point, but has each structure converged again in HSE06. At each charge DFT relaxed starting structures about the site, and for a full shell that stayed there a learned potential proposed more. The lowest form at the site was taken, which needn't be the lowest in the cell. Where hops were searched, it then settled, step by step, into any lower minimum that it reaches with its electrons kept, either over less than 0.2 eV or, if that minimum is no hop away, by a way no higher than its lowest hop. Values are for the settled form unless they say otherwise. Only forms with the H on metal were searched, and a hydroxyl beside trapped electrons may lie lower, as one did by 1.1 eV in r²SCAN in a cell of amorphous SnO₂. Further electrons count as the defect's if a metal within 4.2 Å of the H has a good share of them, so their trap may be a new bond beside it. Some starts at −1 moved metals, an O or the H by 1 to 3 Å to make room for one, and how fast such a form arises is unknown. The learned potential followed up only the first round of those starts, and only where that gave a new or lower form. A formation energy has the Fermi level at the conduction edge, counts O from ½O₂ and H from ½H₂ at rest, and has Kumagai and Oba's correction for a charge's images. A level (q/q′) is the Fermi level at which those charges tie. Levels are counted from the same method's conduction edge in the perfect cell, with its atoms at rest, so a negative one is in the gap and a positive one in the band. A site that has no such form, as one that traps nothing, has no value. A random sample of defects was repeated, across some tens of amorphous oxides of In or Sn with various other cations. From each method's conduction edge, 136 levels lay on average 0.53 eV higher in r²SCAN than in the RPA with G₀W₀'s edge, and 0.38 higher in HSE06 (20 and 14% of G₀W₀'s gap). DD-PBE0's and HISS's differed from the RPA's by 2 and 4% of it (root mean squares), though their gaps are 19 and 23% wider. None of those was a one-electron level, or that of a hydroxyl's own search. Shallow forms may ionise in a larger cell. Nothing that this method gives for defects in this film has been checked against measurements. Against six measured amorphous oxides with Sn or Mg, HSE06's gaps were on average 31% too narrow, and HISS's and DD-PBE0's 12 and 15% off (root mean squares). What follows is of the same method in oxides of In, Ga and Zn alone. We found no measured thermodynamic level or formation energy of this defect in an amorphous film, so those and their trends with composition are unchecked. In crystalline ZnO, r²SCAN makes H on an O site a shallow donor, as is observed. Five of hydrogen's harmonic wavenumbers in crystalline ZnO and In₂O₃ were 5.3% from measured ones in r²SCAN (root mean square, with the stretches' anharmonicity taken out), which just misses our bar of 5%. This defect's two were 8% low and 5% high. HSE06's gap of amorphous InGaZnO₄ is 21% under measured ones, and DD-PBE0's and HISS's are 8 to 9% over."], "members": [{"member": "cell 1, site 90 (In2MgZn)", "r²SCAN": 4.32, "HSE06": 3.91, "DD-PBE0": 3.56, "HISS": 3.74, "HSE06, relaxed": 3.87}, {"member": "cell 2, site 157 (In3Mg)", "note": "Its trapped form is shallow in r²SCAN.", "r²SCAN": 5.03, "HSE06": 4.74, "DD-PBE0": 4.45, "HISS": 4.84, "HSE06, relaxed": 4.67}, {"member": "cell 3, site 73 (In3Zn)", "note": "Its trapped form is shallow in r²SCAN.", "r²SCAN": 4.66, "HSE06": 4.26, "DD-PBE0": 3.95, "HISS": 4.32, "HSE06, relaxed": 4.22}, {"member": "cell 4, site 116 (In2Mg)", "note": "Its defect led to a lower form of the cell.", "r²SCAN": 4.02, "HSE06": 3.5, "DD-PBE0": 3.15, "HISS": 3.29, "HSE06, relaxed": 3.48}, {"member": "cell 5, site 115 (In2Zn2)", "note": "Its trapped form is shallow in r²SCAN.", "r²SCAN": 4.51, "HSE06": 4.18, "DD-PBE0": 3.85, "HISS": 4.17, "HSE06, relaxed": 4.13}, {"member": "cell 6, site 144 (InMg2Zn)", "note": "Its trapped form is shallow in r²SCAN.", "r²SCAN": 4.58, "HSE06": 4.12, "DD-PBE0": 3.78, "HISS": 4.04, "HSE06, relaxed": 4.07}], "agreement": {"margin": 0.05, "all methods": {"on_each_member's_sign": {"agree": 6, "disagree": 0}, "on_each_pair's_order": {"agree": 14, "disagree": 1}}, "HSE06 against r²SCAN": {"on_each_member's_sign": {"agree": 6, "disagree": 0}, "on_each_pair's_order": {"agree": 14, "disagree": 1}, "mean_difference": -0.402, "mean_absolute_difference_as_percent_of_the_mean_size": 8.9, "mean_absolute_difference_in_changes_between_members_as_percent_of_their_mean_size": 25.2}, "DD-PBE0 against r²SCAN": {"on_each_member's_sign": {"agree": 6, "disagree": 0}, "on_each_pair's_order": {"agree": 14, "disagree": 1}, "mean_difference": -0.73, "mean_absolute_difference_as_percent_of_the_mean_size": 16.2, "mean_absolute_difference_in_changes_between_members_as_percent_of_their_mean_size": 31.3}, "HISS against r²SCAN": {"on_each_member's_sign": {"agree": 6, "disagree": 0}, "on_each_pair's_order": {"agree": 14, "disagree": 1}, "mean_difference": -0.453, "mean_absolute_difference_as_percent_of_the_mean_size": 10.0, "mean_absolute_difference_in_changes_between_members_as_percent_of_their_mean_size": 59.0}, "HSE06, relaxed against r²SCAN": {"on_each_member's_sign": {"agree": 6, "disagree": 0}, "on_each_pair's_order": {"agree": 14, "disagree": 1}, "mean_difference": -0.447, "mean_absolute_difference_as_percent_of_the_mean_size": 9.9, "mean_absolute_difference_in_changes_between_members_as_percent_of_their_mean_size": 21.2}}}, {"quantity": "the energy of filling the same site's vacancy from H₂, from charge 0 to +1, for each H and with electrons at the conduction edge, in eV", "methods_and_checks": ["Plane-wave PAW DFT, in periodic amorphous cells of 52 to 72 metal atoms that a learned potential quenched and r²SCAN relaxed. r²SCAN found the structures, and the hybrids are single points there. DD-PBE0 has 1/ε∞ of exact exchange, and HISS is a double range-separated hybrid. \"HSE06, relaxed\" is no single point, but has each structure converged again in HSE06. At each charge DFT relaxed starting structures about the site, and for a full shell that stayed there a learned potential proposed more. The lowest form at the site was taken, which needn't be the lowest in the cell. Where hops were searched, it then settled, step by step, into any lower minimum that it reaches with its electrons kept, either over less than 0.2 eV or, if that minimum is no hop away, by a way no higher than its lowest hop. Values are for the settled form unless they say otherwise. Only forms with the H on metal were searched, and a hydroxyl beside trapped electrons may lie lower, as one did by 1.1 eV in r²SCAN in a cell of amorphous SnO₂. Further electrons count as the defect's if a metal within 4.2 Å of the H has a good share of them, so their trap may be a new bond beside it. Some starts at −1 moved metals, an O or the H by 1 to 3 Å to make room for one, and how fast such a form arises is unknown. The learned potential followed up only the first round of those starts, and only where that gave a new or lower form. A formation energy has the Fermi level at the conduction edge, counts O from ½O₂ and H from ½H₂ at rest, and has Kumagai and Oba's correction for a charge's images. A level (q/q′) is the Fermi level at which those charges tie. Levels are counted from the same method's conduction edge in the perfect cell, with its atoms at rest, so a negative one is in the gap and a positive one in the band. A site that has no such form, as one that traps nothing, has no value. A random sample of defects was repeated, across some tens of amorphous oxides of In or Sn with various other cations. From each method's conduction edge, 136 levels lay on average 0.53 eV higher in r²SCAN than in the RPA with G₀W₀'s edge, and 0.38 higher in HSE06 (20 and 14% of G₀W₀'s gap). DD-PBE0's and HISS's differed from the RPA's by 2 and 4% of it (root mean squares), though their gaps are 19 and 23% wider. None of those was a one-electron level, or that of a hydroxyl's own search. Shallow forms may ionise in a larger cell. Nothing that this method gives for defects in this film has been checked against measurements. Against six measured amorphous oxides with Sn or Mg, HSE06's gaps were on average 31% too narrow, and HISS's and DD-PBE0's 12 and 15% off (root mean squares). What follows is of the same method in oxides of In, Ga and Zn alone. We found no measured thermodynamic level or formation energy of this defect in an amorphous film, so those and their trends with composition are unchecked. In crystalline ZnO, r²SCAN makes H on an O site a shallow donor, as is observed. Five of hydrogen's harmonic wavenumbers in crystalline ZnO and In₂O₃ were 5.3% from measured ones in r²SCAN (root mean square, with the stretches' anharmonicity taken out), which just misses our bar of 5%. This defect's two were 8% low and 5% high. HSE06's gap of amorphous InGaZnO₄ is 21% under measured ones, and DD-PBE0's and HISS's are 8 to 9% over."], "members": [{"member": "cell 1, site 90 (In2MgZn)", "r²SCAN": -0.3, "HSE06": -0.1, "DD-PBE0": 0.23, "HISS": 0.11, "HSE06, relaxed": -0.05}, {"member": "cell 3, site 73 (In3Zn)", "r²SCAN": -0.77, "HSE06": -0.59, "DD-PBE0": -0.27, "HISS": -0.48}, {"member": "cell 5, site 115 (In2Zn2)", "r²SCAN": -0.07, "HSE06": 0.3, "DD-PBE0": 0.65, "HISS": 0.67, "HSE06, relaxed": 0.29}, {"member": "cell 6, site 144 (InMg2Zn)", "r²SCAN": -0.74, "HSE06": -0.64, "DD-PBE0": -0.34, "HISS": -0.73, "HSE06, relaxed": -0.63}]}, {"quantity": "the energy of filling the same site's vacancy from H₂, from charge +2 to +1, for each H and with electrons at the conduction edge, in eV", "methods_and_checks": ["Plane-wave PAW DFT, in periodic amorphous cells of 52 to 72 metal atoms that a learned potential quenched and r²SCAN relaxed. r²SCAN found the structures, and the hybrids are single points there. DD-PBE0 has 1/ε∞ of exact exchange, and HISS is a double range-separated hybrid. \"HSE06, relaxed\" is no single point, but has each structure converged again in HSE06. At each charge DFT relaxed starting structures about the site, and for a full shell that stayed there a learned potential proposed more. The lowest form at the site was taken, which needn't be the lowest in the cell. Where hops were searched, it then settled, step by step, into any lower minimum that it reaches with its electrons kept, either over less than 0.2 eV or, if that minimum is no hop away, by a way no higher than its lowest hop. Values are for the settled form unless they say otherwise. Only forms with the H on metal were searched, and a hydroxyl beside trapped electrons may lie lower, as one did by 1.1 eV in r²SCAN in a cell of amorphous SnO₂. Further electrons count as the defect's if a metal within 4.2 Å of the H has a good share of them, so their trap may be a new bond beside it. Some starts at −1 moved metals, an O or the H by 1 to 3 Å to make room for one, and how fast such a form arises is unknown. The learned potential followed up only the first round of those starts, and only where that gave a new or lower form. A formation energy has the Fermi level at the conduction edge, counts O from ½O₂ and H from ½H₂ at rest, and has Kumagai and Oba's correction for a charge's images. A level (q/q′) is the Fermi level at which those charges tie. Levels are counted from the same method's conduction edge in the perfect cell, with its atoms at rest, so a negative one is in the gap and a positive one in the band. A site that has no such form, as one that traps nothing, has no value. A random sample of defects was repeated, across some tens of amorphous oxides of In or Sn with various other cations. From each method's conduction edge, 136 levels lay on average 0.53 eV higher in r²SCAN than in the RPA with G₀W₀'s edge, and 0.38 higher in HSE06 (20 and 14% of G₀W₀'s gap). DD-PBE0's and HISS's differed from the RPA's by 2 and 4% of it (root mean squares), though their gaps are 19 and 23% wider. None of those was a one-electron level, or that of a hydroxyl's own search. Shallow forms may ionise in a larger cell. Nothing that this method gives for defects in this film has been checked against measurements. Against six measured amorphous oxides with Sn or Mg, HSE06's gaps were on average 31% too narrow, and HISS's and DD-PBE0's 12 and 15% off (root mean squares). What follows is of the same method in oxides of In, Ga and Zn alone. We found no measured thermodynamic level or formation energy of this defect in an amorphous film, so those and their trends with composition are unchecked. In crystalline ZnO, r²SCAN makes H on an O site a shallow donor, as is observed. Five of hydrogen's harmonic wavenumbers in crystalline ZnO and In₂O₃ were 5.3% from measured ones in r²SCAN (root mean square, with the stretches' anharmonicity taken out), which just misses our bar of 5%. This defect's two were 8% low and 5% high. HSE06's gap of amorphous InGaZnO₄ is 21% under measured ones, and DD-PBE0's and HISS's are 8 to 9% over."], "members": [{"member": "cell 1, site 90 (In2MgZn)", "r²SCAN": -2.01, "HSE06": -2.35, "DD-PBE0": -2.75, "HISS": -3.01}, {"member": "cell 2, site 157 (In3Mg)", "r²SCAN": 0.13, "HSE06": 0.01, "DD-PBE0": -0.36, "HISS": -0.42, "HSE06, relaxed": -0.03}, {"member": "cell 3, site 73 (In3Zn)", "r²SCAN": -0.9, "HSE06": -1.06, "DD-PBE0": -1.43, "HISS": -1.52, "HSE06, relaxed": -1.08}, {"member": "cell 5, site 115 (In2Zn2)", "r²SCAN": 0.27, "HSE06": 0.36, "DD-PBE0": 0.03, "HISS": 0.26, "HSE06, relaxed": 0.31}, {"member": "cell 6, site 144 (InMg2Zn)", "r²SCAN": -0.15, "HSE06": -0.43, "DD-PBE0": -0.83, "HISS": -1.0, "HSE06, relaxed": -0.46}], "agreement": {"margin": 0.05, "all methods": {"on_each_member's_sign": {"agree": 3, "disagree": 1, "too_close_to_tell": 1}, "on_each_pair's_order": {"agree": 10, "disagree": 0}}, "HSE06 against r²SCAN": {"on_each_member's_sign": {"agree": 4, "disagree": 0, "too_close_to_tell": 1}, "on_each_pair's_order": {"agree": 10, "disagree": 0}, "mean_difference": -0.162, "mean_absolute_difference_as_percent_of_the_mean_size": 28.6, "mean_absolute_difference_in_changes_between_members_as_percent_of_their_mean_size": 18.2}, "DD-PBE0 against r²SCAN": {"on_each_member's_sign": {"agree": 3, "disagree": 1, "too_close_to_tell": 1}, "on_each_pair's_order": {"agree": 10, "disagree": 0}, "mean_difference": -0.536, "mean_absolute_difference_as_percent_of_the_mean_size": 77.5, "mean_absolute_difference_in_changes_between_members_as_percent_of_their_mean_size": 21.3}, "HISS against r²SCAN": {"on_each_member's_sign": {"agree": 4, "disagree": 1}, "on_each_pair's_order": {"agree": 10, "disagree": 0}, "mean_difference": -0.606, "mean_absolute_difference_as_percent_of_the_mean_size": 87.6, "mean_absolute_difference_in_changes_between_members_as_percent_of_their_mean_size": 40.8}, "HSE06, relaxed against r²SCAN": {"on_each_member's_sign": {"agree": 3, "disagree": 0, "too_close_to_tell": 1}, "on_each_pair's_order": {"agree": 6, "disagree": 0}, "mean_difference": -0.153, "mean_absolute_difference_as_percent_of_the_mean_size": 47.6, "mean_absolute_difference_in_changes_between_members_as_percent_of_their_mean_size": 28.2}}}, {"quantity": "the barrier of the lowest hop found at charge +1 (from H on metal to a hydroxyl), in eV", "methods_and_checks": ["Plane-wave PAW DFT, in periodic amorphous cells of 52 to 72 metal atoms that a learned potential quenched and r²SCAN relaxed. r²SCAN found the structures, and the hybrids are single points there. DD-PBE0 has 1/ε∞ of exact exchange, and HISS is a double range-separated hybrid. \"HSE06, relaxed\" is no single point, but has each structure converged again in HSE06. At each charge DFT relaxed starting structures about the site, and for a full shell that stayed there a learned potential proposed more. The lowest form at the site was taken, which needn't be the lowest in the cell. Where hops were searched, it then settled, step by step, into any lower minimum that it reaches with its electrons kept, either over less than 0.2 eV or, if that minimum is no hop away, by a way no higher than its lowest hop. Values are for the settled form unless they say otherwise. Only forms with the H on metal were searched, and a hydroxyl beside trapped electrons may lie lower, as one did by 1.1 eV in r²SCAN in a cell of amorphous SnO₂. Further electrons count as the defect's if a metal within 4.2 Å of the H has a good share of them, so their trap may be a new bond beside it. Some starts at −1 moved metals, an O or the H by 1 to 3 Å to make room for one, and how fast such a form arises is unknown. The learned potential followed up only the first round of those starts, and only where that gave a new or lower form. A hop moves an O or H by over 1.5 Å to another site, or changes what an H is bonded to. It keeps any trapped electrons at every minimum and saddle on its way, and in r²SCAN has a barrier back of at least 0.15 eV. Its barrier is r²SCAN's highest saddle over the start, with no zero-point energy or correction for images. Where it has several, those within 0.1 eV of that one were tested too, and some lower ones, as where its prefactor is large. Its rate adds the waiting time over any of them that lengthens the wait by a quarter or more in some method. An untested one may still be the slowest. A rate is along that one way, and counts no time in any minimum but the start. A hop's end may fall further. A single hop may be undone, so these aren't the activation energies of diffusion. A hop is a site's lowest of its sort in r²SCAN, even where the defect would sooner ionise. A site has no value where none of that sort was converged, and may have none where its search suggests a lower one, so those that have one needn't be typical. Nor has it one in a method in which the hop is shallow, with a filled level at its start or a counted saddle over the conduction edge or within 0.3 eV of it. A random sample of defects was repeated, across some tens of amorphous oxides of In or Sn with various other cations. Against the RPA at the same structures, 227 barriers differed by 14% of their mean in r²SCAN, 8% in HSE06, 7% in DD-PBE0 and 18% in HISS (root mean squares). On average r²SCAN's were 7% lower, and HISS's 7% higher. The following tests are of the same methods in amorphous In–Ga–Zn oxides, and not in this film. Converged again in cells eight times as large, in r²SCAN at the lower cutoff, 61 barriers moved by 0.10 eV (root mean square; 12% of their mean), and most where the defect rearranges the film widely. Nine more had saddles whose filled level lay over r²SCAN's conduction edge or within 0.3 eV of it, and at least four of those ionised. Even with their electrons kept at the defect, the nine fell by 25% on average (17% in HSE06 at those structures), and two by over 75%. Nothing that this method gives for defects in this film has been checked against measurements. Against six measured amorphous oxides with Sn or Mg, HSE06's gaps were on average 31% too narrow, and HISS's and DD-PBE0's 12 and 15% off (root mean squares). What follows is of the same method in oxides of In, Ga and Zn alone. We found no measured barrier or rate that is known to be this defect's, so these values are unchecked. Models of films' anneals and transistors' drift that were built on like calculations have missed their tests against measurements."], "members": [{"member": "cell 1, site 90 (In2MgZn)", "r²SCAN": 0.78, "HSE06": 0.84, "DD-PBE0": 0.86, "HISS": 1.0, "HSE06, relaxed": 0.84}, {"member": "cell 3, site 73 (In3Zn)", "r²SCAN": 1.25, "HSE06": 1.32, "DD-PBE0": 1.35, "HISS": 1.58, "HSE06, relaxed": 1.31}, {"member": "cell 4, site 116 (In2Mg)", "note": "Its defect led to a lower form of the cell.", "r²SCAN": 1.14, "HSE06": 1.22, "DD-PBE0": 1.25, "HISS": 1.43, "HSE06, relaxed": 1.23}, {"member": "cell 5, site 115 (In2Zn2)", "r²SCAN": 0.7, "HSE06": 0.48, "DD-PBE0": 0.48, "HISS": 0.49, "HSE06, relaxed": 0.51}], "agreement": {"margin": 0.05, "all methods": {"on_each_member's_sign": {"agree": 4, "disagree": 0}, "on_each_pair's_order": {"agree": 6, "disagree": 0}}, "HSE06 against r²SCAN": {"on_each_member's_sign": {"agree": 4, "disagree": 0}, "on_each_pair's_order": {"agree": 6, "disagree": 0}, "mean_difference": -0.0025, "mean_absolute_difference_as_percent_of_the_mean_size": 11.1, "mean_absolute_difference_in_changes_between_members_as_percent_of_their_mean_size": 45.3}, "DD-PBE0 against r²SCAN": {"on_each_member's_sign": {"agree": 4, "disagree": 0}, "on_each_pair's_order": {"agree": 6, "disagree": 0}, "mean_difference": 0.0175, "mean_absolute_difference_as_percent_of_the_mean_size": 13.2, "mean_absolute_difference_in_changes_between_members_as_percent_of_their_mean_size": 50.2}, "HISS against r²SCAN": {"on_each_member's_sign": {"agree": 4, "disagree": 0}, "on_each_pair's_order": {"agree": 6, "disagree": 0}, "mean_difference": 0.158, "mean_absolute_difference_as_percent_of_the_mean_size": 27.1, "mean_absolute_difference_in_changes_between_members_as_percent_of_their_mean_size": 84.1}, "HSE06, relaxed against r²SCAN": {"on_each_member's_sign": {"agree": 4, "disagree": 0}, "on_each_pair's_order": {"agree": 6, "disagree": 0}, "mean_difference": 0.005, "mean_absolute_difference_as_percent_of_the_mean_size": 10.3, "mean_absolute_difference_in_changes_between_members_as_percent_of_their_mean_size": 41.8}}}, {"quantity": "the barrier of the lowest hop found at charge +1 (H moves among the metals), in eV", "methods_and_checks": ["Plane-wave PAW DFT, in periodic amorphous cells of 52 to 72 metal atoms that a learned potential quenched and r²SCAN relaxed. r²SCAN found the structures, and the hybrids are single points there. DD-PBE0 has 1/ε∞ of exact exchange, and HISS is a double range-separated hybrid. \"HSE06, relaxed\" is no single point, but has each structure converged again in HSE06. At each charge DFT relaxed starting structures about the site, and for a full shell that stayed there a learned potential proposed more. The lowest form at the site was taken, which needn't be the lowest in the cell. Where hops were searched, it then settled, step by step, into any lower minimum that it reaches with its electrons kept, either over less than 0.2 eV or, if that minimum is no hop away, by a way no higher than its lowest hop. Values are for the settled form unless they say otherwise. Only forms with the H on metal were searched, and a hydroxyl beside trapped electrons may lie lower, as one did by 1.1 eV in r²SCAN in a cell of amorphous SnO₂. Further electrons count as the defect's if a metal within 4.2 Å of the H has a good share of them, so their trap may be a new bond beside it. Some starts at −1 moved metals, an O or the H by 1 to 3 Å to make room for one, and how fast such a form arises is unknown. The learned potential followed up only the first round of those starts, and only where that gave a new or lower form. A hop moves an O or H by over 1.5 Å to another site, or changes what an H is bonded to. It keeps any trapped electrons at every minimum and saddle on its way, and in r²SCAN has a barrier back of at least 0.15 eV. Its barrier is r²SCAN's highest saddle over the start, with no zero-point energy or correction for images. Where it has several, those within 0.1 eV of that one were tested too, and some lower ones, as where its prefactor is large. Its rate adds the waiting time over any of them that lengthens the wait by a quarter or more in some method. An untested one may still be the slowest. A rate is along that one way, and counts no time in any minimum but the start. A hop's end may fall further. A single hop may be undone, so these aren't the activation energies of diffusion. A hop is a site's lowest of its sort in r²SCAN, even where the defect would sooner ionise. A site has no value where none of that sort was converged, and may have none where its search suggests a lower one, so those that have one needn't be typical. Nor has it one in a method in which the hop is shallow, with a filled level at its start or a counted saddle over the conduction edge or within 0.3 eV of it. A random sample of defects was repeated, across some tens of amorphous oxides of In or Sn with various other cations. Against the RPA at the same structures, 227 barriers differed by 14% of their mean in r²SCAN, 8% in HSE06, 7% in DD-PBE0 and 18% in HISS (root mean squares). On average r²SCAN's were 7% lower, and HISS's 7% higher. The following tests are of the same methods in amorphous In–Ga–Zn oxides, and not in this film. Converged again in cells eight times as large, in r²SCAN at the lower cutoff, 61 barriers moved by 0.10 eV (root mean square; 12% of their mean), and most where the defect rearranges the film widely. Nine more had saddles whose filled level lay over r²SCAN's conduction edge or within 0.3 eV of it, and at least four of those ionised. Even with their electrons kept at the defect, the nine fell by 25% on average (17% in HSE06 at those structures), and two by over 75%. Nothing that this method gives for defects in this film has been checked against measurements. Against six measured amorphous oxides with Sn or Mg, HSE06's gaps were on average 31% too narrow, and HISS's and DD-PBE0's 12 and 15% off (root mean squares). What follows is of the same method in oxides of In, Ga and Zn alone. We found no measured barrier or rate that is known to be this defect's, so these values are unchecked. Models of films' anneals and transistors' drift that were built on like calculations have missed their tests against measurements."], "members": [{"member": "cell 1, site 90 (In2MgZn)", "r²SCAN": 0.9, "HSE06": 0.97, "DD-PBE0": 0.98, "HISS": 1.06, "HSE06, relaxed": 0.97}, {"member": "cell 3, site 73 (In3Zn)", "r²SCAN": 2.38, "HSE06": 2.35, "DD-PBE0": 2.35, "HISS": 2.36, "HSE06, relaxed": 2.33}, {"member": "cell 4, site 116 (In2Mg)", "note": "Its defect led to a lower form of the cell.", "r²SCAN": 1.68, "HSE06": 1.72, "DD-PBE0": 1.71, "HISS": 1.77}], "agreement": {"margin": 0.05, "all methods": {"on_each_member's_sign": {"agree": 3, "disagree": 0}, "on_each_pair's_order": {"agree": 3, "disagree": 0}}, "HSE06 against r²SCAN": {"on_each_member's_sign": {"agree": 3, "disagree": 0}, "on_each_pair's_order": {"agree": 3, "disagree": 0}, "mean_difference": 0.0267, "mean_absolute_difference_as_percent_of_the_mean_size": 2.8, "mean_absolute_difference_in_changes_between_members_as_percent_of_their_mean_size": 6.8}, "DD-PBE0 against r²SCAN": {"on_each_member's_sign": {"agree": 3, "disagree": 0}, "on_each_pair's_order": {"agree": 3, "disagree": 0}, "mean_difference": 0.0267, "mean_absolute_difference_as_percent_of_the_mean_size": 2.8, "mean_absolute_difference_in_changes_between_members_as_percent_of_their_mean_size": 7.4}, "HISS against r²SCAN": {"on_each_member's_sign": {"agree": 3, "disagree": 0}, "on_each_pair's_order": {"agree": 3, "disagree": 0}, "mean_difference": 0.0767, "mean_absolute_difference_as_percent_of_the_mean_size": 5.4, "mean_absolute_difference_in_changes_between_members_as_percent_of_their_mean_size": 12.2}, "HSE06, relaxed against r²SCAN": {"on_each_member's_sign": {"agree": 2, "disagree": 0}, "on_each_pair's_order": {"agree": 1, "disagree": 0}, "mean_difference": 0.01, "mean_absolute_difference_as_percent_of_the_mean_size": 3.7, "mean_absolute_difference_in_changes_between_members_as_percent_of_their_mean_size": 8.1}}}]}